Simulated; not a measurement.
{"formula": "NaBi2Sb3O11", "space_group": "Pn-3", "property": "relaxed structure and formation energy", "method": {"name": "r²SCAN", "program": "dft", "known_error": "On oxides and halides in our tests, it missed measured formation enthalpies by 0.07 eV per atom and volumes by 1% on average. Its competing phases and elements may have used any of our builds. Put on one zero, their energies agreed within 0.13 meV per atom in nine of ten, but about one magnetic run in fifty ended in another state."}, "notes": ["A learned potential took the relaxation's first steps, and DFT finished it. No distortion of lower symmetry was looked for, except any that an order of spins or orbitals brings, so the crystal may be unstable against one.", "The values with spin–orbit coupling rest on a further run, with no atom moved. All the others leave it out. In our tests on four compounds of Pb, formation energies lay 0.12 eV per atom below measured enthalpies on average without the coupling, and 0.03 below with it.", "The hull is built from a list of measured and predicted phases of these elements, in the same method. Most of those were relaxed by a learned potential and then loosely by DFT, which in a few left the potential's cell as it was.", "Without spin–orbit coupling, which lowers free atoms of Tl, Pb, Bi and Po, the cohesive energy is too high.", "A label such as O1 counts that element's sites, in the structure's order.", "The formation energy is relative to bcc Na, rhombohedral Bi, rhombohedral Sb and O₂ molecules.", "Our list of phases has no other structure of this formula, so none was compared."], "structure": {"origin_choice": 2, "cell": {"a": 9.526}, "sites": [["Na", "4b", 0, 0, 0], ["Bi", "8e", 0.3764, 0.3764, 0.3764], ["Sb", "12g", 0.0892, 0.75, 0.25], ["O", "8e", 0.1478, 0.1478, 0.1478], ["O", "12f", 0.6132, 0.25, 0.25], ["O", "24h", 0.04, 0.0898, 0.7505]], "relaxed_in": "r²SCAN", "before_relaxation": {"source": "a measured one from the Crystallography Open Database", "space_group": "Pn-3", "origin_choice": 2, "cell": {"a": 9.492}, "sites": [["Na", "4b", 0, 0, 0], ["Bi", "8e", 0.3765, 0.3765, 0.3765], ["Sb", "12g", 0.0893, 0.75, 0.25], ["O", "8e", 0.1444, 0.1444, 0.1444], ["O", "12f", 0.6104, 0.25, 0.25], ["O", "24h", 0.043, 0.0881, 0.7463]]}}, "values": {"formation_energy_eV_per_atom": -1.601, "energy_above_hull_meV_per_atom": 0, "cohesive_energy_eV_per_atom": 4.22, "band_gap_eV": 3.33, "gap_is_direct": false, "least_direct_gap_eV": 3.39, "density_g_per_cm3": 7.55, "volume_Å3_per_atom": 12.71, "magnetic_order": "none", "formation_energy_with_spin_orbit_eV_per_atom": -1.54, "band_gap_with_spin_orbit_eV": 3.31, "least_direct_gap_with_spin_orbit_eV": 3.31, "dimensions_of_bonding": 3, "is_polar": false, "nearest_neighbours_Å": {"Sb–O": 1.96, "Bi–O": 2.2, "Na–O": 2.44}, "neighbours": {"Na": "8 O (2 at 2.44 and 6 at 2.55 Å) [NaO₈ cube]", "Bi": "9 O (3 at 2.20 and 6 at 2.83 Å) [distorted BiO₃ trigonal pyramid]", "Sb": "6 O (2 at 1.96, 2 at 2.00 and 2 at 2.01 Å) [SbO₆ octahedron, angles 81 to 102°]", "O1": "3 Bi at 2.20 Å and 1 Na at 2.44 Å", "O2": "2 Sb at 2.01 Å (99° apart) and 2 Bi at 2.83 Å", "O3": "2 Sb at 1.96 and 2.00 Å (129° apart), 1 Na at 2.55 Å and 1 Bi at 2.83 Å"}, "shortest_distances_of_other_pairs_Å": {"Sb–Sb": 3.06, "Bi–Bi": 3.4, "Na–Sb": 3.47, "Bi–Sb": 3.77, "Na–Bi": 3.95}, "lowest_mixture_of_other_formulas": [{"formula": "BiSbO4", "space_group": "C2/c", "share_of_atoms": 0.706, "formation_energy_eV_per_atom": -1.516, "structure_is_from": "the Materials Project"}, {"formula": "NaSbO3", "space_group": "R-3", "share_of_atoms": 0.294, "formation_energy_eV_per_atom": -1.789, "structure_is_from": "the Materials Project"}], "energy_above_that_mixture_meV_per_atom": -5}, "measured": ["Measured at 293 K: a = 9.492 Å (European Journal of Solid State and Inorganic Chemistry 32, 493, 1995; COD 6000749). The relaxed volume is 1.1% larger. In the measured cell, the relaxed fractional coordinates put every atom within 0.06 Å of its measured place.", "Measured: volume 12.58 Å³/atom (293 K, diffraction)."], "notes_on_the_results": {"notes": ["Through its 8 O, Na shares edges with 6 Bi and 6 Sb. Through its 9 O, Bi shares faces with 3 Bi, edges with 3 Na and 3 Sb, and corners with 6 Sb. Through its 6 O, Sb shares edges with 2 Na, 2 Bi and 1 Sb, and corners with 4 Bi and 4 Sb (Sb–O–Sb 129°).", "The relaxed crystal is itself among the listed phases, one from the Materials Project, and the Materials Project or the COD lists a sample in its space group.", "No moments survive from a start with parallel spins.", "The band gap is indirect, from R to Γ. The least direct gap lies at Γ.", "Without spin–orbit coupling, a wide gap in r²SCAN of an oxide of Bi is typically within about 10% of the measured edge of absorption."]}, "run_times": {"relaxation_and_ground_state": ["The learned potential PET-MAD, first guess at the structure, which DFT may not use (68 atoms): 18 s on 4 vCPUs (AMD EPYC).", "r²SCAN single point, 2 runs (68 atoms): 12 s (54 k-points) and 23 s (3×3×3 k-mesh, spin-polarised) on 16 vCPUs (AMD EPYC).", "r²SCAN single point (68 atoms, 2×2×2 k-mesh): 25 s on 4 vCPUs (AMD EPYC).", "r²SCAN relaxation (68 atoms, 3×3×3 k-mesh, 5 steps): 18 s on 16 vCPUs (AMD EPYC).", "r²SCAN single point with band energies, 2 runs (68 atoms, 3×3×3 k-mesh): 8 s (bands at 4 k-points) and 21 s (bands at 18 k-points) on 16 vCPUs (AMD EPYC).", "r²SCAN+SOC single point with band energies (68 atoms, 2×2×2 k-mesh, bands at 10 k-points): 60 s on 16 vCPUs (AMD EPYC).", "Together these used 41 vCPU-minutes."]}}